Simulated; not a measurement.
{"formula": "Ba3Sr2CaTe6", "space_group": "C2/m", "property": "effective masses", "method": {"name": "r²SCAN+rVV10 without spin–orbit coupling or phonons, as the bare bands' conductivity masses, averaged over each edge's carriers at 300 K", "program": "The DFT code and BoltzTraP2 26.3.1", "known_error": "In our tests against HSE06 with spin–orbit coupling, r²SCAN's mean masses were 8% off for the electrons of 12 semiconductors and 13% off for the holes of nine, which were mostly too light."}, "notes": ["A carrier's mass is the harmonic mean over directions.", "The distance to the next band is the least at one k-point, among the states within 0.1 eV of the edge.", "Spin–orbit coupling on its heavy atoms can change the masses markedly.", "Coordinates of k are in the reciprocal axes of the conventional cell.", "The remaining notes are on the crystal's structure and ground state.", "The gap in r²SCAN+rVV10 is typically 20 to 30% too narrow, by our tests.", "With spin–orbit coupling a gap in r²SCAN+rVV10 is usually too narrow, so it needn't be nearer the real one than the gap without."], "structure": {"cell": {"a": 20.933, "b": 4.799, "c": 9.611, "beta": 103.37}, "sites": [["Ba", "2a", 0, 0, 0], ["Ba", "4i", 0.3326, 0, 0.6656], ["Sr", "4i", 0.3344, 0, 0.1681], ["Ca", "2c", 0, 0, 0.5], ["Te", "4i", 0.1603, 0, 0.5886], ["Te", "4i", 0.1697, 0, 0.0762], ["Te", "4i", 0.4979, 0, 0.266]], "relaxed_in": "r²SCAN+rVV10", "starting_structure": "a calculated one from the Alexandria database"}, "values": {"electron_mass_mₑ": 0.38, "electron_masses_by_direction_mₑ": {"at 18° from c": 0.37, "across that direction": 0.38}, "electron_density_of_states_mass_mₑ": 0.94, "effective_density_of_conduction_states_at_300_K_per_cm3": 2.3e+19, "conduction_bottom_at": "zone-boundary point k = (1, 0, 0)", "distance_to_the_next_conduction_band_eV": 0.44, "hole_mass_mₑ": 0.67, "hole_masses_by_direction_mₑ": {"at 25° from [10−1]": 0.63, "along b": 0.68, "at 17° from [101]": 0.69}, "hole_density_of_states_mass_mₑ": 0.83, "effective_density_of_valence_states_at_300_K_per_cm3": 1.9e+19, "valence_top_at": "Γ", "distance_to_the_next_valence_band_eV": 0.0}, "ground_state": {"method": "r²SCAN+rVV10", "program": "dft", "energy_above_hull_meV_per_atom": 17, "magnetic_order": "none"}, "run_times": {"this_property": ["r²SCAN+rVV10 single point with band energies, 6 runs (12 atoms, 24 k-points): from 21 s (bands at 40 k-points) to 35 s (bands at 258 k-points) on 16 vCPUs (AMD EPYC), summing to 2.9 min.", "BoltzTraP2, band interpolation and Boltzmann transport (12 atoms, 7 bands, 784 irreducible k-points): 25 s on 4 vCPUs (Intel Xeon).", "Together these used 47 vCPU-minutes."]}}